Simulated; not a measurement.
{"subject": "A step of wet etching: the Ga–P bond of Ga(OH)₂(H₂O)–PH₂, attacked in water by H₂O₂, as an oxidant, with 2 further water molecules", "context": "The cluster is a free molecule that stands for one site of GaP, with no lattice to hold it. A metal starts with at most four neighbours here, fewer than it has in many solids, and so may react far more easily than its film. Its levels include its uptake of water, which is taken to be fast, so they aren't like for like with a nonmetal's. It can take up only the case's own few waters, which it shares with any second metal, so it may still have too few. The etchant is met in peroxide baths. Clusters and etchants are crossed systematically, so this needn't be a workable etch, and one step's rate isn't a film's etch rate.", "cluster_smiles": "[OH][Ga:1]([OH])(<-[OH2])[PH2:2]", "etchant_smiles": "[OH:3][OH:4]", "numbered_atoms": "1 is the centre, 2 leaves it, and 3 or an atom like it attacks, and parts from 4. Protons on N, O, S and halogens are free to move, so the names are of the starting forms.", "total_charge": 0, "method": {"search": "A learned potential (OrbMol-v2), with a correction for the solvent that we fitted to DFT, searched at random for the complexes, intermediates and saddles, with protons passing directly or by way of the other molecules. It kept only paths on which the named etchant breaks the named bond, though a water may bind the centre too, and which leave the cluster's other bonds whole. So an attack by another of the molecules, on another bond or on a capping group may be faster. Most of that search ran on a quicker network that we taught to copy the potential, which then refined the lowest. A second search tried more of the waters on each metal, and other ways of sharing them and their protons, at the minima and saddles of the likelier paths, and a third did so again at those that then seemed to decide the barrier. DFT converged those that seemed clearly lower, and ωB97M-V chose among them. B3LYP-D4 binds each of a metal's ligands about 10 kJ/mol more weakly than ωB97M-V. That, and its liking for H₃O⁺, were then allowed for in choosing those forms, the paths and the side wells. All structures are closed shells, so no path by way of radicals, or of the solid's own electrons and holes, was searched.", "structures_and_vibrations": "B3LYP-D4 in PySCF, in a C-PCM continuum of water with SMD's radii (but at least 2 Å for metals), then converged the lowest candidates, followed each saddle downhill to both its ends by relaxations in short steps, and gave the vibrations, by differences of its forces. Its basis is def2-SVP on H to F, and def2-TZVP on heavier atoms without the main groups' f functions, with diffuse functions on N, chalcogens and halogens. Every structure, vibration and energy here is from DFT or beyond. ", "energies": "Final energies are single points by PySCF, in the def2-TZVPD basis with density fitting, in SMD's continuum of water at 25 °C, with SMD18's radii for Br and I and at least 2 Å for each metal. Elements past Kr have def2's scalar-relativistic core potentials, and there is no other relativity, no spin–orbit coupling and no counterpoise correction. The second continuum is C-PCM, with 1.2 times the van der Waals radii (1.32 Å for H, and at least 2.4 Å for metals) and no surface tensions. The values in a vacuum are on the same structures. There most ions with two or more negative charges don't bind their last electrons, which only the basis holds in. CCSD(T) is a composite estimate of its basis limit in a vacuum, with ωB97M-V's solvation energy added: Hartree–Fock in quadruple zeta, MP2's correlation extrapolated from triple and quadruple zeta (both by PySCF), and Psi4's DLPNO-CCSD(T) less its local MP2 in triple zeta, with its normal cut-offs, but for a tight one on pairs and looser ones on triples. The bases are jun-cc-pV(n+d)Z for H, B to F and Al to Cl, cc-pwCVnZ for the d block, and aug-cc-pwCVnZ less its highest diffuse shell for the heavier p block, with core potentials from Cu on. The d block's outer cores and the heavier p block's d shells are correlated, and other cores are frozen. On 14 small reactions of ours, the local approximation was 0.014 eV (0.6% of their mean size) from canonical CCSD(T) on average, and at most 0.04 eV (3%), and bound every complex a little too weakly.", "charges_and_bond_orders": "Charges, Wiberg's bond orders (both in intrinsic atomic orbitals) and frontier levels are ωB97M-V's in SMD. Atoms are numbered by their lines in that point's own structure, and angles are in degrees.", "free_energies": "A free energy adds to each method's energy the zero-point and thermal terms of a rigid rotor and harmonic oscillator, with Grimme's free-rotor entropy for soft modes, at 1 mol/L. Each state is the lowest arrangement that was found for it, with no symmetry number or entropy of conformers, so values are for one bond. Changes of conformer and of hydrogen bonds, the moves of protons away from an intermediate's centre or within the reactants' and products' complexes, and a metal's uptake of water are all taken to be fast.", "barriers_and_rates": "The barrier is the largest rise in free energy along the path, from the separate reactants, their complex, or any intermediate that is reached before that rise's top. B3LYP-D4, with estimated thermal terms, judges which minima off the path are so reached. But where such a minimum seemed deep enough to raise the barrier, and its way in lay within about 30 kJ/mol of that top, ωB97M-V at 25 °C settles it for all methods. Every method's barrier is along the path that is lowest by ωB97M-V, which needn't be its own lowest. Rates are Eyring's, with no tunnelling or recrossing. The continuum is that of pure water at 25 °C at every temperature, which is a rough stand-in for a hot or concentrated bath, and its own entropy is counted in the energy. Bringing molecules together costs a gas's entropy here, so a barrier from the separate reactants probably grows too fast with temperature, by roughly 15 kJ/mol in 100 K, and these rates give no reliable activation energy."}, "known_errors": "These calculations missed their check against measurements, in every method. On 31 measured rates of molecules in water, ωB97M-V's barriers are 13 kJ/mol (17%) off on average, which is over a hundredfold in rate. It orders 49 of 53 clearly different pairs of molecules' rates rightly, but its differences are about as far off as the measured ones are large. Against 19 etch rates of Si, Ge and their compounds, each taken as one site's barrier, it's 27 kJ/mol (30%) off, and orders only 16 of 21 clear pairs rightly, so it doesn't predict selectivities. Its 22 activation energies are 30 kJ/mol (51%) too low on average. No molecule tested an oxidation, fluoride's attack on Si, or any bond of Si or Ge but Si–O, and nothing tested HfO₂, ZrO₂, a low-k film or any III–V compound but AlN. For metals, ωB97M-V's barriers are 15 kJ/mol (29%) too low on average for eight exchanges on dissolved Al and Ga. Against nine etch rates of metals' oxides they are 44 (54%) too low, and order only 8 of 14 clear pairs rightly. In our oxidations by peroxides, ωB97M-V is on average 14 kJ/mol (about 12% of the barrier) above CCSD(T) at 100 highest saddles whose O–O is over 1.7 Å, by up to 49, but on average level with it at 292 shorter ones. So a barrier with a long O–O is probably too high, and its choice between two mechanisms with unlike O–O lengths is unreliable. The products' complex is the lowest oxidised form that was found, which may lie further steps beyond the last saddle. In our own tests, three new searches in place of the one, with an earlier and less thorough way of following them up, moved 102 barriers by 4 kJ/mol (6%) on average, 13 of them by over 10, and by at most 26. Converging and vibrating the structures again in a triple-zeta basis on every atom moved 21 smaller cases' barriers by 1.2 kJ/mol (1.4%) on average, and by at most 4. The forces leave out the grid's response. Adding it, on a finer grid, moved 34 structures' free energies by 0.3 kJ/mol on average (0.4% of a typical barrier), and by at most 3.", "separate_reactants": {"about": "The zero of every level is the cluster alone at 1 mol/L, and the etchant together with its waters at 1 mol/L, each in the continuum. Its metal has taken up no more water there, so the other levels include any that it then binds. The etchant's waters are arranged as in a further search, for forms with fewer hydrogen bonds, whose softer vibrations lower the free energy. ", "cluster": {"centre": "Ga2", "centre's_charge": 1.12, "centre's_neighbours": [{"atoms": "Ga2–P5", "group": "PH₂, which leaves", "length_ang": 2.334, "bond_order": 0.93, "charge": -0.23}, {"atoms": "Ga2–O1", "group": "OH", "length_ang": 1.851, "bond_order": 0.69, "charge": -0.94, "hydrogen_bonds_accepted": 0, "angle_from_the_leaving_atom": 122}, {"atoms": "Ga2–O3", "group": "OH", "length_ang": 1.849, "bond_order": 0.69, "charge": -0.94, "hydrogen_bonds_accepted": 0, "angle_from_the_leaving_atom": 123}, {"atoms": "Ga2–O4", "group": "OH₂", "length_ang": 2.085, "bond_order": 0.33, "charge": -0.68, "hydrogen_bonds_accepted": 0, "angle_from_the_leaving_atom": 106}], "highest_filled_eV": -9.185, "lowest_empty_eV": 0.52}, "etchant_with_its_waters": {"molecules": "H₂O₂ + 2 H₂O", "highest_filled_eV": -10.592, "imaginary_modes_counted_as_real_per_cm": ["34i"]}}, "mechanism": "oxidation in several steps", "lowest_path_found": [{"point": "the reactants' complex", "molecules": "GaH₆PO₃ + H₂O₂ + 2 H₂O", "free_energy_at_25_C_kJ_per_mol": {"ωB97M-V": 4.4, "PBE0-D3(BJ)": -4.3, "r²SCAN-D4": -9.2, "LC-ωPBE-D3(BJ)": 7.0, "ωB97M-V in C-PCM": -4.3}, "energy_without_thermal_terms_by_ωB97M-V_kJ_per_mol": -73.0, "centre": "Ga2", "centre's_charge": 1.11, "centre's_neighbours": [{"atoms": "Ga2–P5", "group": "PH₂, which leaves", "length_ang": 2.331, "bond_order": 0.96, "charge": -0.21}, {"atoms": "Ga2–O1", "group": "OH", "length_ang": 1.87, "bond_order": 0.64, "charge": -0.88, "hydrogen_bonds_accepted": 1, "angle_from_the_leaving_atom": 120}, {"atoms": "Ga2–O3", "group": "OH", "length_ang": 1.87, "bond_order": 0.63, "charge": -0.88, "hydrogen_bonds_accepted": 1, "angle_from_the_leaving_atom": 125}, {"atoms": "Ga2–O4", "group": "OH₂", "length_ang": 2.011, "bond_order": 0.4, "charge": -0.71, "hydrogen_bonds_accepted": 0, "angle_from_the_leaving_atom": 107}]}, {"point": "saddle 1", "what": "Between the two ends of its descents, Ga2–O7 forms, H17 moves from O7 to O8 and H19 moves from O8 to O1.", "unstable_mode_per_cm": "851i", "that_mode_mostly_changes": ["O1–H19", "O8–H19", "O7–H17"], "free_energy_at_25_C_kJ_per_mol": {"ωB97M-V": 53.0, "PBE0-D3(BJ)": 44.1, "r²SCAN-D4": 27.5, "LC-ωPBE-D3(BJ)": 54.0, "ωB97M-V in C-PCM": 44.2}, "energy_without_thermal_terms_by_ωB97M-V_kJ_per_mol": -9.2, "centre": "Ga2", "centre's_charge": 1.05, "centre's_neighbours": [{"atoms": "Ga2–P5", "group": "PH₂, which leaves", "length_ang": 2.338, "bond_order": 0.94, "charge": -0.22}, {"atoms": "Ga2–O1", "group": "OH", "length_ang": 1.965, "bond_order": 0.47, "charge": -0.78, "hydrogen_bonds_accepted": 2, "angle_from_the_leaving_atom": 118}, {"atoms": "Ga2–O3", "group": "OH", "length_ang": 1.87, "bond_order": 0.64, "charge": -0.9, "hydrogen_bonds_accepted": 1, "angle_from_the_leaving_atom": 129}, {"atoms": "Ga2–O4", "group": "OH₂", "length_ang": 2.251, "bond_order": 0.27, "charge": -0.71, "hydrogen_bonds_accepted": 0, "angle_from_the_leaving_atom": 94}, {"atoms": "Ga2–O7", "group": "O(O)", "length_ang": 2.102, "bond_order": 0.39, "charge": -0.5, "hydrogen_bonds_accepted": 1, "angle_from_the_leaving_atom": 95}], "other_changing_bonds": [{"atoms": "O1–H19", "length_ang": 1.273, "bond_order": 0.36}, {"atoms": "O7–H17", "length_ang": 1.359, "bond_order": 0.29}, {"atoms": "O8–H17", "length_ang": 1.103, "bond_order": 0.54}, {"atoms": "O8–H19", "length_ang": 1.159, "bond_order": 0.47}]}, {"point": "intermediate 1", "what": "an intermediate with the bond whole, and a new group other than water on the metal", "molecules": "GaH₆PO₄ + 3 H₂O", "free_energy_at_25_C_kJ_per_mol": {"ωB97M-V": 10.3, "PBE0-D3(BJ)": 3.9, "r²SCAN-D4": -4.0, "LC-ωPBE-D3(BJ)": 14.7, "ωB97M-V in C-PCM": 2.0}, "energy_without_thermal_terms_by_ωB97M-V_kJ_per_mol": -62.1, "centre": "Ga2", "centre's_charge": 1.1, "centre's_neighbours": [{"atoms": "Ga2–P5", "group": "PH₂, which leaves", "length_ang": 2.327, "bond_order": 0.97, "charge": -0.2}, {"atoms": "Ga2–O1", "group": "OH₂", "length_ang": 1.989, "bond_order": 0.42, "charge": -0.7, "hydrogen_bonds_accepted": 0, "angle_from_the_leaving_atom": 114}, {"atoms": "Ga2–O3", "group": "OH", "length_ang": 1.86, "bond_order": 0.66, "charge": -0.89, "hydrogen_bonds_accepted": 1, "angle_from_the_leaving_atom": 122}, {"atoms": "Ga2–O6", "group": "O(O)", "length_ang": 1.912, "bond_order": 0.55, "charge": -0.54, "hydrogen_bonds_accepted": 1, "angle_from_the_leaving_atom": 116}]}, {"point": "saddle 2", "what": "Between the two ends of its descents, H13 moves from O4 to P5 and H21 moves from O9 to O4.", "unstable_mode_per_cm": "1160i", "that_mode_mostly_changes": ["O4–H13", "P5–H13"], "free_energy_at_25_C_kJ_per_mol": {"ωB97M-V": 78.5, "PBE0-D3(BJ)": 57.8, "r²SCAN-D4": 47.9, "LC-ωPBE-D3(BJ)": 66.3, "ωB97M-V in C-PCM": 70.2}, "energy_without_thermal_terms_by_ωB97M-V_kJ_per_mol": 23.8, "centre": "Ga2", "centre's_charge": 1.15, "centre's_neighbours": [{"atoms": "Ga2–P5", "group": "PH₃, which leaves", "length_ang": 2.369, "bond_order": 0.76, "charge": -0.01}, {"atoms": "Ga2–O1", "group": "OH", "length_ang": 1.864, "bond_order": 0.64, "charge": -0.89, "hydrogen_bonds_accepted": 1, "angle_from_the_leaving_atom": 113}, {"atoms": "Ga2–O3", "group": "OH", "length_ang": 1.851, "bond_order": 0.7, "charge": -0.94, "hydrogen_bonds_accepted": 0, "angle_from_the_leaving_atom": 119}, {"atoms": "Ga2–O6", "group": "O(O)", "length_ang": 1.915, "bond_order": 0.53, "charge": -0.54, "hydrogen_bonds_accepted": 1, "angle_from_the_leaving_atom": 100}], "other_changing_bonds": [{"atoms": "O4–H13", "length_ang": 1.276, "bond_order": 0.36}, {"atoms": "O4–H21", "length_ang": 1.03, "bond_order": 0.65}, {"atoms": "P5–H13", "length_ang": 1.67, "bond_order": 0.56}, {"atoms": "O9–H21", "length_ang": 1.551, "bond_order": 0.19}]}, {"point": "intermediate 2", "what": "an intermediate with the bond whole, and a new group other than water on the metal", "molecules": "GaH₈PO₅ + 2 H₂O", "free_energy_at_25_C_kJ_per_mol": {"ωB97M-V": 26.0, "PBE0-D3(BJ)": 27.2, "r²SCAN-D4": 10.4, "LC-ωPBE-D3(BJ)": 25.8, "ωB97M-V in C-PCM": 13.9}, "energy_without_thermal_terms_by_ωB97M-V_kJ_per_mol": -42.8, "centre": "Ga2", "centre's_charge": 1.19, "centre's_neighbours": [{"atoms": "Ga2–P5", "group": "PH₃, which leaves", "length_ang": 2.609, "bond_order": 0.49, "charge": 0.25}, {"atoms": "Ga2–O1", "group": "OH", "length_ang": 1.851, "bond_order": 0.69, "charge": -0.93, "hydrogen_bonds_accepted": 0, "angle_from_the_leaving_atom": 89}, {"atoms": "Ga2–O3", "group": "OH", "length_ang": 1.884, "bond_order": 0.58, "charge": -0.86, "hydrogen_bonds_accepted": 2, "angle_from_the_leaving_atom": 97}, {"atoms": "Ga2–O4", "group": "OH₂", "length_ang": 2.095, "bond_order": 0.34, "charge": -0.71, "hydrogen_bonds_accepted": 0, "angle_from_the_leaving_atom": 169}, {"atoms": "Ga2–O7", "group": "O(O)", "length_ang": 1.914, "bond_order": 0.57, "charge": -0.58, "hydrogen_bonds_accepted": 0, "angle_from_the_leaving_atom": 82}]}, {"point": "saddle 3", "what": "Between the two ends of its descents, P5–O7 forms, Ga2–P5 breaks, O6–O7 breaks and H13 moves from O4 to O6.", "unstable_mode_per_cm": "568i", "that_mode_mostly_changes": ["O6–O7", "P5–O7"], "free_energy_at_25_C_kJ_per_mol": {"ωB97M-V": 98.8, "PBE0-D3(BJ)": 77.7, "r²SCAN-D4": 34.9, "LC-ωPBE-D3(BJ)": 116.4, "ωB97M-V in C-PCM": 83.7}, "energy_without_thermal_terms_by_ωB97M-V_kJ_per_mol": 40.9, "centre": "Ga2", "centre's_charge": 1.31, "centre's_neighbours": [{"atoms": "Ga2–P5", "group": "PH₃(O), which leaves", "length_ang": 2.911, "bond_order": 0.2, "charge": 0.38}, {"atoms": "Ga2–O1", "group": "OH", "length_ang": 1.85, "bond_order": 0.65, "charge": -0.89, "hydrogen_bonds_accepted": 1, "angle_from_the_leaving_atom": 95}, {"atoms": "Ga2–O3", "group": "OH", "length_ang": 1.838, "bond_order": 0.7, "charge": -0.93, "hydrogen_bonds_accepted": 0, "angle_from_the_leaving_atom": 98}, {"atoms": "Ga2–O4", "group": "OH₂", "length_ang": 1.954, "bond_order": 0.45, "charge": -0.73, "hydrogen_bonds_accepted": 0, "angle_from_the_leaving_atom": 142}, {"atoms": "Ga2–O7", "group": "O(O)(P)", "length_ang": 1.912, "bond_order": 0.53, "charge": -0.58, "hydrogen_bonds_accepted": 0, "angle_from_the_leaving_atom": 48}], "other_changing_bonds": [{"atoms": "P5–O7", "length_ang": 2.154, "bond_order": 0.36}, {"atoms": "O6–O7", "length_ang": 1.746, "bond_order": 0.68}]}, {"point": "the products' complex", "molecules": "GaH₆PO₄ + 3 H₂O", "free_energy_at_25_C_kJ_per_mol": {"ωB97M-V": -337.5, "PBE0-D3(BJ)": -333.7, "r²SCAN-D4": -347.1, "LC-ωPBE-D3(BJ)": -350.3, "ωB97M-V in C-PCM": -346.6}, "energy_without_thermal_terms_by_ωB97M-V_kJ_per_mol": -398.6, "centre": "Ga2", "centre's_charge": 1.36, "centre's_neighbours": [{"atoms": "Ga2–P5", "group": "PH₃(O), which leaves", "length_ang": 3.166, "bond_order": 0, "charge": 1.26}, {"atoms": "Ga2–O1", "group": "OH", "length_ang": 1.848, "bond_order": 0.65, "charge": -0.89, "hydrogen_bonds_accepted": 1}, {"atoms": "Ga2–O3", "group": "OH", "length_ang": 1.837, "bond_order": 0.7, "charge": -0.94, "hydrogen_bonds_accepted": 0}, {"atoms": "Ga2–O4", "group": "OH", "length_ang": 1.832, "bond_order": 0.68, "charge": -0.91, "hydrogen_bonds_accepted": 1}, {"atoms": "Ga2–O7", "group": "O(P)", "length_ang": 1.956, "bond_order": 0.44, "charge": -0.94, "hydrogen_bonds_accepted": 0}], "imaginary_modes_counted_as_real_per_cm": ["32i"]}], "barrier": {"at_25_C_kJ_per_mol": {"ωB97M-V": 98.8, "PBE0-D3(BJ)": 82.0, "r²SCAN-D4": 57.1, "LC-ωPBE-D3(BJ)": 116.4, "ωB97M-V in C-PCM": 88.0}, "range_over_the_methods_kJ_per_mol": 59.3, "that_range_as_percent_of_ωB97M-V's_barrier": 60, "by_ωB97M-V_it_runs": "from the separate reactants to saddle 3", "its_parts_by_ωB97M-V_kJ_per_mol": {"energy_in_a_vacuum": -58.8, "the_continuum": 99.7, "zero_point_energy": 0.4, "thermal_enthalpy": -5.6, "minus_T_times_entropy": 63.1}, "the_same_rise_by_the_structures'_B3LYP-D4_kJ_per_mol": 61.9}, "rates": [{"celsius": 25, "barrier_by_ωB97M-V_kJ_per_mol": 98.8, "log10_of_the_rate_per_second_with_1_mol_per_L_of_etchant": {"ωB97M-V": -4.5, "PBE0-D3(BJ)": -1.6, "r²SCAN-D4": 2.8, "LC-ωPBE-D3(BJ)": -7.6, "ωB97M-V in C-PCM": -2.6}}, {"celsius": 80, "barrier_by_ωB97M-V_kJ_per_mol": 110.4, "log10_of_the_rate_per_second_with_1_mol_per_L_of_etchant": {"ωB97M-V": -3.5, "PBE0-D3(BJ)": -0.3, "r²SCAN-D4": 4.0, "LC-ωPBE-D3(BJ)": -6.1, "ωB97M-V in C-PCM": -1.2}}], "net_reaction": {"about": "That bond's reaction with the neutral reagent, between separate molecules in the continuum with no explicit water, each at 1 mol/L but for water, which is pure. The path's own products may differ from these, as by taking up water. Against eight measured equilibria, ωB97M-V's net reactions are 28 kJ/mol (109%) too favourable for the four in which HF replaces a borate's OH, and 6 (47%) off on average for the rest.", "smiles": "OO + [OH][Ga]([OH])(<-[OH2])[PH2] >> O + [OH][Ga]([OH])(<-[OH2])[O]P", "free_energy_at_25_C_kJ_per_mol": {"ωB97M-V": -337.3, "PBE0-D3(BJ)": -322.6, "r²SCAN-D4": -328.5, "LC-ωPBE-D3(BJ)": -336.5, "CCSD(T)": -344.1, "ωB97M-V in C-PCM": -336.1}, "energy_without_thermal_terms_by_ωB97M-V_kJ_per_mol": -351.3}, "other_saddles_or_held_points": {"about": "These are the structures' own B3LYP-D4 energies, with no thermal terms, above the reactants' complex. None is on the paths above.", "list": [{"between": ["an intermediate with the bond whole, after the oxidant has split", "an intermediate with the bond whole, after the oxidant has split"], "is_a_saddle": true, "energy_kJ_per_mol": -310.1, "changing_bonds_ang": ["O–H 1.26", "O–H 1.16"]}, {"between": ["an intermediate with the bond whole, and no new group other than water on the metal, after the oxidant has split", "an intermediate with the bond whole, after the oxidant has split"], "is_a_saddle": true, "energy_kJ_per_mol": -291.9, "changing_bonds_ang": ["Ga–O 2.75"]}, {"between": ["the products' complex", "an intermediate with the bond whole, after the oxidant has split"], "is_a_saddle": false, "energy_kJ_per_mol": -286.6, "changing_bonds_ang": ["Ga–P 2.58"]}, {"between": ["an intermediate with the bond whole, after the oxidant has split", "an intermediate with the bond whole, after the oxidant has split"], "is_a_saddle": true, "energy_kJ_per_mol": -284.0, "changing_bonds_ang": ["O–H 1.45", "O–H 1.06", "O–H 1.17", "O–H 1.25"]}, {"between": ["an intermediate with the bond whole, and no new group other than water on the metal, after the oxidant has split", "an intermediate with the bond whole, after the oxidant has split"], "is_a_saddle": true, "energy_kJ_per_mol": -281.9, "changing_bonds_ang": ["Ga–O 3.03", "O–H 1.16", "O–H 1.07", "O–H 1.27", "O–H 1.42"]}, {"between": ["the reactants' complex", "an intermediate with the bond whole, and no new group other than water on the metal, after the oxidant has split"], "is_a_saddle": true, "energy_kJ_per_mol": 98.4, "changing_bonds_ang": ["O–H 1.04", "P–O 2.28", "O–O 1.74", "O–H 1.51"]}, {"between": ["the reactants' complex", "an intermediate with the bond whole, and no new group other than water on the metal, after the oxidant has split"], "is_a_saddle": true, "energy_kJ_per_mol": 100.9, "changing_bonds_ang": ["P–O 2.33", "O–O 1.76"]}]}, "starts_in_the_search": 6695, "doubts": ["Some of these results are doubtful; see the notes after them."], "series": ["Ga(OH)₂(H₂O) bound to an element of group V, in which what changes is the group that leaves", "M(OH)₂(H₂O)–PH₂, in which what changes is the element M", "Ga(OH)₂(H₂O)–PH₂ with each etchant"], "structures_ang": {"the separate cluster": ["O -1.151 -0.376 1.801", "Ga -0.416 0.372 0.276", "O -0.012 2.095 0.812", "O 1.518 -0.405 0.326", "P -1.247 -0.120 -1.848", "H -1.547 -1.241 1.620", "H 0.282 2.644 0.070", "H 1.588 -1.322 0.006", "H 1.930 -0.399 1.209", "H -0.044 0.250 -2.509", "H -0.902 -1.498 -1.764"], "the reactants' complex": ["O -0.177 -0.118 -1.764", "Ga 1.310 -0.224 -0.636", "O 1.683 1.589 -0.364", "O 0.484 -0.585 1.162", "P 2.921 -1.867 -1.005", "O -0.338 2.786 0.827", "O -0.960 1.693 1.535", "O -1.712 -2.041 0.881", "O -2.346 0.367 -0.326", "H -0.292 -0.923 -2.290", "H 2.517 1.723 0.111", "H 0.060 0.262 1.464", "H -0.280 -1.236 1.114", "H 3.417 -1.247 -2.186", "H 3.879 -1.252 -0.151", "H 0.459 2.347 0.385", "H -3.082 0.711 -0.853", "H -2.179 -2.243 1.706", "H -2.187 -1.272 0.489", "H -1.595 1.317 0.860", "H -1.581 0.212 -0.959"], "saddle 1": ["O -0.743 0.922 0.190", "Ga 0.796 -0.225 -0.234", "O 2.286 0.744 -0.812", "O 1.420 0.254 1.875", "P 0.596 -2.516 0.188", "O 0.891 0.701 -3.034", "O 0.231 -0.344 -2.255", "O -1.974 0.609 -1.855", "O -1.140 0.216 2.849", "H -0.484 1.852 0.296", "H 2.542 1.433 -0.182", "H 0.617 0.157 2.444", "H 2.081 -0.362 2.229", "H -0.486 -2.715 -0.712", "H -0.233 -2.357 1.331", "H 1.584 0.991 -2.383", "H -1.049 0.107 -2.189", "H -2.665 -0.067 -1.758", "H -1.523 0.835 -0.811", "H -1.497 -0.683 2.927", "H -1.248 0.448 1.898"], "intermediate 1": ["O 1.297 -1.593 0.079", "Ga 1.299 0.375 -0.208", "O 0.219 0.487 -1.719", "O -1.973 1.839 -0.855", "P 3.420 1.331 -0.154", "O 0.132 0.808 1.243", "O -0.137 2.240 1.160", "O -2.247 -0.402 0.974", "O -1.057 -2.631 0.030", "H 1.748 -1.893 0.886", "H 0.703 0.804 -2.496", "H -2.413 1.128 -0.352", "H -1.220 1.369 -1.300", "H 3.872 0.479 0.892", "H 3.919 0.498 -1.193", "H -1.379 0.043 1.183", "H -0.862 2.271 0.482", "H -1.351 -2.786 -0.882", "H -2.732 -0.452 1.812", "H -1.611 -1.875 0.364", "H 0.374 -2.039 0.054"], "saddle 2": ["O -0.938 -1.924 -0.381", "Ga 0.464 -0.948 -1.128", "O 1.321 -2.036 -2.356", "O -0.547 2.870 0.609", "P -0.175 1.233 -1.798", "O 1.601 -0.536 0.356", "O 2.006 -1.779 0.996", "O -2.088 -0.788 1.757", "O 0.067 0.871 2.111", "H -1.564 -2.236 -1.051", "H 1.945 -1.530 -2.898", "H 0.146 3.551 0.667", "H -0.401 2.266 -0.505", "H -1.310 1.098 -2.621", "H 0.777 1.699 -2.725", "H 0.696 0.370 1.528", "H 2.919 -1.888 0.677", "H -1.703 -1.246 0.958", "H -2.179 -1.482 2.427", "H -0.746 0.306 2.099", "H -0.291 2.127 1.275"], "intermediate 2": ["O 2.734 -0.362 0.169", "Ga 0.896 -0.364 -0.052", "O -0.223 0.686 1.041", "O 0.930 1.131 -1.519", "P 0.785 -2.526 1.402", "O -0.895 -0.672 -2.209", "O -0.106 -1.456 -1.263", "O -2.570 0.343 -0.324", "O 0.022 3.158 0.014", "H 3.141 0.339 -0.362", "H -0.194 0.449 1.979", "H 0.611 1.994 -1.139", "H 0.222 0.812 -2.125", "H 1.501 -2.569 2.615", "H 1.233 -3.725 0.811", "H -1.641 -0.349 -1.632", "H -0.843 3.521 -0.231", "H -1.805 0.475 0.293", "H -3.133 -0.316 0.109", "H -0.488 -2.931 1.850", "H -0.175 2.362 0.573"], "saddle 3": ["O 0.076 0.685 1.499", "Ga 0.977 -0.162 0.123", "O 2.804 -0.308 0.265", "O 0.785 1.070 -1.382", "P 0.289 -2.862 0.965", "O -0.376 -1.000 -2.342", "O 0.062 -1.591 -0.758", "O -0.810 3.109 -1.053", "O -2.206 1.953 0.961", "H 0.140 0.202 2.336", "H 3.059 -0.895 0.993", "H 0.197 1.884 -1.241", "H 0.305 0.453 -2.021", "H 0.744 -3.142 2.283", "H 0.817 -3.986 0.305", "H 0.229 -1.564 -2.851", "H -1.411 1.405 1.211", "H -1.398 2.779 -0.322", "H -0.369 3.895 -0.695", "H -1.057 -3.244 1.109", "H -2.856 1.321 0.618"], "the products' complex": ["O 0.620 1.333 1.844", "Ga 1.072 0.194 0.460", "O 2.638 -0.762 0.552", "O 0.931 0.986 -1.186", "P -0.221 -2.695 0.406", "O 0.963 -0.970 -3.069", "O -0.326 -1.174 0.511", "O -1.552 2.269 -1.303", "O -1.895 2.202 1.417", "H 0.764 0.928 2.713", "H 2.869 -0.994 1.463", "H 0.080 1.474 -1.272", "H 0.932 -0.253 -2.382", "H 0.561 -3.270 1.417", "H 0.331 -3.129 -0.808", "H 0.465 -1.703 -2.679", "H -0.990 1.861 1.652", "H -1.740 2.291 -0.330", "H -1.507 3.199 -1.571", "H -1.491 -3.276 0.500", "H -2.505 1.490 1.663"]}, "notes_on_the_results": {"doubts": ["The structures' own method gives a barrier 37 kJ/mol lower, so ωB97M-V's own saddle may lie elsewhere."]}, "run_times": ["search by a learned potential (OrbMol-v2) plus a model of solvation, 8 runs (10 to 21 atoms): 83 to 2,238 s each on 16 vCPUs (AMD EPYC, Intel Xeon).", "convergence of saddles, with the descents to their ends, by B3LYP-D4 in C-PCM water, in PySCF, 11 runs (21 atoms): 181 to 713 s each on 8 vCPUs (AMD EPYC, Intel Xeon).", "relaxation of the lowest candidates by B3LYP-D4 in C-PCM water, in PySCF, 9 runs (21 atoms): 127 to 963 s each on 8 vCPUs (AMD EPYC, Intel Xeon).", "vibrations by B3LYP-D4 in C-PCM water, in PySCF, 10 runs (21 atoms): 409 to 590 s each on 16 vCPUs (AMD EPYC, Intel Xeon).", "def2-TZVPD single points in PySCF, in four functionals in SMD water, and in ωB97M-V also in C-PCM and a vacuum, 19 runs (3 to 21 atoms): 18 to 686 s each on 4 vCPUs (AMD EPYC, Intel Xeon).", "relaxed scan of a bond by B3LYP-D4 in C-PCM water, in PySCF (21 atoms): 121 s on 8 vCPUs (AMD EPYC).", "relaxation of the lowest candidates by B3LYP-D4 in C-PCM water, in PySCF, 5 runs (3 to 12 atoms): 17 to 196 s each on 4 vCPUs (AMD EPYC).", "vibrations by B3LYP-D4 in C-PCM water, in PySCF, 5 runs (3 to 12 atoms): 7 to 318 s each on 4 vCPUs (AMD EPYC).", "search by a learned potential (OrbMol-v2) plus a model of solvation, 2 runs (3 to 4 atoms): 10 to 60 s each on 4 vCPUs (AMD EPYC)."]}